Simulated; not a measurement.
{"formula": "BaAgInTe3", "space_group": "P2_1/m", "property": "electronic permittivity and Born charges", "method": {"name": "HSE06 perturbation theory, with the ions held, on the structure from r²SCAN+rVV10", "program": "dft", "known_error": "In our tests of HSE06 on 19 crystals without moments, the electronic permittivity was typically 2% from the measured one, and at worst 35% too low."}, "notes": ["The structure's stability wasn't tested in HSE06.", "The values leave out spin–orbit coupling.", "The remaining notes are on the crystal's structure and ground state.", "r²SCAN+rVV10 puts Cu's and Ag's filled d levels too high, so such a compound's gap is typically 0.6 to 1.1 eV too narrow, and can close.", "With spin–orbit coupling a gap in r²SCAN+rVV10 is usually too narrow, so it needn't be nearer the real one than the gap without."], "caution": "Some of these results are doubtful; see the notes after them.", "structure": {"cell": {"a": 8.819, "b": 4.626, "c": 10.461, "beta": 98.12}, "sites": [["Ag", "2e", 0.086, 0.25, 0.4691], ["Ba", "2e", 0.3681, 0.25, 0.2303], ["In", "2e", 0.2154, 0.25, 0.805], ["Te", "2e", 0.3929, 0.25, 0.6085], ["Te", "2e", 0.697, 0.25, 0.0396], ["Te", "2e", 0.9113, 0.25, 0.6885]], "relaxed_in": "r²SCAN+rVV10", "starting_structure": "a calculated one from the Alexandria database"}, "values": {"electronic_permittivity": null, "refractive_index": null, "principal_refractive_indices": null, "birefringence": null, "reflectance_below_the_gap": null, "electronic_polarisability_Å3_per_formula_unit": null, "electronic_permittivity_tensor": null, "born_charges_e": null}, "ground_state": {"method": "r²SCAN+rVV10", "program": "dft", "energy_above_hull_meV_per_atom": 56, "magnetic_order": "none"}, "notes_on_the_results": {"notes": ["Those differ slightly, which adds to the error of any difference between the runs, and can by itself fail a check.", "The numbers that follow are only as calculated, and are too unsure to count as results. The response to a field didn't converge with the k-points of our usual mesh, and no finer one was run.", "Electronic permittivity ε∞, with the ions held: 7.34 along b, and from 6.79 to 7.40 in the plane of a and c, with a mean of 7.17. Well below the gap and above the vibrations, the mean gives a refractive index of 2.679, and the birefringence is 0.115.", "Born charges in e, as means over directions: Ag +0.99 (principal values +0.71, +1.11 and +1.16), Ba +2.93 (principal values +2.74, +2.84 and +3.22), In +2.80 (principal values +2.09, +3.07 and +3.24), Te1 −2.05 (principal values −2.70, −2.02 and −1.45), Te2 −2.62 (principal values −3.73, −2.92 and −1.20), Te3 −2.05 (principal values −2.71, −1.96 and −1.49).", "Where the gap without exact exchange is narrow or closed, as it is here, HSE06's electronic permittivity can be far off."]}, "run_times": {"this_property": ["HSE06 single point (12 atoms, 24 k-points): 32 s on 16 vCPUs (Intel Xeon).", "HSE06 DFPT permittivity and Born charges with their ground state (12 atoms, 24 k-points): 15 min on 32 vCPUs (Intel Xeon).", "r²SCAN DFPT permittivity and Born charges with their ground state (12 atoms, 24 k-points): 2.7 min on 16 vCPUs (Intel Xeon).", "r²SCAN DFPT permittivity and Born charges with their ground state (12 atoms, 96 k-points, further k-points of its own for the field's response): 3.8 min on 16 vCPUs (Intel Xeon).", "Together these used 9.8 vCPU-hours."]}}